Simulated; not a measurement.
{"title": "Al dissolved in IrO₂", "series": ["Al in conducting borides, oxides and phosphides, between the sites", "Al in conducting borides, oxides and phosphides, on a metal's site", "Al in conducting borides, oxides and phosphides, on a non-metal's site", "Guests in IrO₂, between the sites", "Guests in IrO₂, on the Ir site", "Guests in IrO₂, on the O site"], "method": "Plane-wave PAW DFT in our DFT code, in a neutral periodic cell of the ideal crystal, of fixed size, at 0 K, with no zero-point energy or spin–orbit coupling. The learned potentials PET-MAD-S 1.6 and PET-OMat-S 1.0 proposed starting structures, and give none of the values. r²SCAN relaxed them with quicker settings: a 2×2×2 k-mesh, a smearing of 0.2 eV, coarser grids, larger cores for a host's late metals, and plane waves that fade out around 390 eV. r²SCAN's energies are single points at those structures, on a 5×5×5 mesh (interpolated from a coarser one) with that cutoff at 570 eV and a search for lower electronic and magnetic states, and are extrapolated from a smearing of 0.1 eV to none. PBEsol, RPBE and optB86b-vdW gave single points on the coarse mesh, with spin only where r²SCAN has moments and with those structures stretched to each one's own lattice, and take r²SCAN's correction for the mesh.", "definitions": "A solution energy is that of putting one guest atom in the crystal, and is positive where that costs energy. The guest comes from face-centred cubic Al. A removed host atom goes to a reservoir at either of two limits. Each is where the host meets that pure element (face-centred cubic Ir; O₂ gas) or, if that comes first, where the other element's vacancies cost nothing. Each method has its own limits, which are named as in r²SCAN. These are outer bounds, which ignore antisites, the host's other compounds and any that the guest would form. A relaxation volume is by how much the defect would swell the crystal at a fixed shape (which the bulk modulus also assumes), from the cell's pressure. The strain energy is roughly what that swelling would take off the solution energy, and hasn't been taken off. A route's highest saddle includes the making of any vacancy, and so is its activation energy in equilibrium, along its easiest direction. Routes and sites that aren't listed aren't compared, and may be lower.", "known_errors": "These solution energies haven't been checked against measurements. Interstitials' barriers in compounds haven't been checked against measurements. In compounds, activation energies were on average 51% off the measured ones, and 9 of 10 were too high. That misses our mark for the values. In tests, a final mesh 1.6 times as dense moved 9 solution energies by 0.03 eV on average (0.9% of their size, and 0.06 eV at most). Cells of twice the size moved 15 solution energies by 0.05 eV on average (1.4% of their size, and 0.19 eV at most). VASP in our DFT code's place moved 9 solution energies by 0.01 eV on average (0.3% of their size, and 0.03 eV at most).", "doubts": ["Some of these results are doubtful; see the notes after them."], "host": {"name": "IrO₂", "structure": "rutile", "space_group": "P4_2/mnm (136)", "r²SCAN lattice constants, Å": [4.488, 4.488, 3.161], "r²SCAN bulk modulus, GPa": 305, "supercell": "144 sites, at least 12.69 Å from their images", "formation energy, eV per atom": {"r²SCAN": -0.95, "PBEsol": -0.88, "RPBE": -0.61, "optB86b-vdW": -0.95}, "r²SCAN mean Bader charges, e": {"Ir": 1.86, "O": -0.93}, "r²SCAN chemical potentials, in eV from the pure elements'": {"Ir-rich": {"Ir": 0.0, "O": -1.43}, "O-rich": {"Ir": -2.86, "O": 0.0}}}, "sites": {"on the Ir site": {"solution energy, eV": {"against pure Ir": {"r²SCAN": -5.64, "PBEsol": -5.49, "RPBE": -5.4, "optB86b-vdW": -5.67}, "Ir-rich": {"r²SCAN": -5.64, "PBEsol": -5.49, "RPBE": -5.4, "optB86b-vdW": -5.67}, "O-rich": {"r²SCAN": -8.5, "PBEsol": -8.14, "RPBE": -7.22, "optB86b-vdW": -8.5}}, "agreement": "r²SCAN, PBEsol, RPBE and optB86b-vdW put its value against pure Ir from -5.67 to -5.40 eV, a spread of 5% of r²SCAN's value.", "in r²SCAN": {"guest's nearest atoms' distances, Å": {"O": [1.92, 1.92, 1.93, 1.93, 1.93, 1.93]}, "guest's Bader charge, e": 2.6, "guest's Bader volume, Å³": 3.3, "guest's moment, μB": 0.0, "relaxation volume, Å³": -5.2, "those distances in the perfect crystal, Å": {"O": [1.96, 1.96, 1.99, 1.99, 1.99, 1.99]}, "guest's distance from the site, Å": 0.0, "largest move of a host atom, Å": 0.08, "strain energy of the fixed cell, eV": 0.02, "atoms around the guest (x y z from it, Å)": "O 1.36 1.36 0.00; O -1.36 -1.36 0.00; O 0.85 -0.85 1.51; O -0.85 0.85 -1.51; O 0.85 -0.85 -1.51; O -0.85 0.85 1.51; Ir 0.00 0.00 -3.10; Ir 0.00 0.00 3.10; O 3.11 -1.39 0.00; O -3.11 1.39 0.00; O 1.39 -3.11 0.00; O -1.39 3.11 0.00"}}, "on the O site": {"solution energy, eV": {"against pure O": {"r²SCAN": 2.05, "PBEsol": 2.55, "RPBE": 1.79, "optB86b-vdW": 2.35}, "Ir-rich": {"r²SCAN": 0.62, "PBEsol": 1.22, "RPBE": 0.88, "optB86b-vdW": 0.93}, "O-rich": {"r²SCAN": 2.05, "PBEsol": 2.55, "RPBE": 1.79, "optB86b-vdW": 2.35}}, "agreement": "r²SCAN, PBEsol, RPBE and optB86b-vdW put its value against pure O from 1.79 to 2.55 eV, a spread of 37% of r²SCAN's value.", "in r²SCAN": {"guest's nearest atoms' distances, Å": {"O": [1.81, 1.83, 1.84]}, "guest's Bader charge, e": 2.39, "guest's Bader volume, Å³": 3.9, "guest's moment, μB": 0.0, "relaxation volume, Å³": 7.7, "those distances in the perfect crystal, Å": {"Ir": [1.96, 1.99, 1.99], "O": [2.43]}, "guest's distance from the site, Å": 1.58, "largest move of a host atom, Å": 0.16, "strain energy of the fixed cell, eV": 0.04, "atoms around the guest (x y z from it, Å)": "O -1.47 0.87 0.60; O 0.66 1.41 -0.96; O -0.95 -1.23 -0.98; Ir -0.09 -2.25 0.67; Ir 2.20 0.03 -0.93; Ir -0.15 2.46 0.62; Ir -2.51 0.08 -1.02; O 0.70 1.50 2.15; O -1.04 -1.38 2.22; Ir 2.04 0.03 2.06; O 1.28 -0.82 -2.54; O -1.59 0.94 -2.58; O 3.00 0.92 0.59; Ir -2.42 0.03 2.20; O 0.73 -3.05 -0.97; Ir -0.12 -2.19 -2.57; O -3.29 -0.79 0.59; Ir -0.19 2.32 -2.58"}}, "added, as an interstitial": {"solution energy, eV": {"r²SCAN": -1.38, "PBEsol": -0.55, "RPBE": -0.82, "optB86b-vdW": -0.88}, "agreement": "r²SCAN, PBEsol, RPBE and optB86b-vdW put it from -1.38 to -0.55 eV, a spread of 60% of r²SCAN's value.", "in r²SCAN": {"form": "The guest lies off the sites, 1.81 Å from the nearest.", "guest's nearest atoms' distances, Å": {"O": [1.78, 1.78, 1.78, 1.78]}, "guest's Bader charge, e": 2.55, "guest's Bader volume, Å³": 3.1, "guest's moment, μB": 0.0, "relaxation volume, Å³": 13.3, "atoms around the guest (x y z from it, Å)": "O 0.84 1.35 -0.80; O 1.35 -0.84 0.80; O -0.84 -1.35 -0.80; O -1.35 0.84 0.80; Ir 2.38 -0.03 -0.83; Ir -2.38 0.03 -0.83; Ir -0.03 -2.38 0.83; Ir 0.03 2.38 0.83; O 1.43 -0.88 -2.39; O -1.44 0.88 -2.39; O -0.88 -1.44 2.39; O 0.88 1.44 2.39; Ir 0.02 -2.27 -2.40; Ir -0.02 2.27 -2.40; Ir 2.27 0.02 2.40; Ir -2.27 -0.02 2.40; O 0.85 -3.15 -0.79; O -0.85 3.15 -0.79; O 3.15 0.85 0.79; O -3.15 -0.85 0.79", "strain energy of the fixed cell, eV": 0.11}}}, "compared": {"Ir-rich": {"lowest of these sites": {"r²SCAN": "Ir site", "PBEsol": "Ir site", "RPBE": "Ir site", "optB86b-vdW": "Ir site"}, "each route's highest saddle over the guest on its lowest site, eV": {"as an interstitial": {"r²SCAN": 4.73, "PBEsol": 5.34, "RPBE": 5.01, "optB86b-vdW": 5.2}, "by Ir vacancies": {"r²SCAN": 8.27, "PBEsol": 7.34, "RPBE": 5.96, "optB86b-vdW": 7.3}}, "lowest of these routes": {"r²SCAN": "as an interstitial", "PBEsol": "as an interstitial", "RPBE": "as an interstitial", "optB86b-vdW": "as an interstitial"}}, "O-rich": {"lowest of these sites": {"r²SCAN": "Ir site", "PBEsol": "Ir site", "RPBE": "Ir site", "optB86b-vdW": "Ir site"}, "each route's highest saddle over the guest on its lowest site, eV": {"as an interstitial": {"r²SCAN": 7.59, "PBEsol": 7.99, "RPBE": 6.84, "optB86b-vdW": 8.04}, "by Ir vacancies": {"r²SCAN": 5.41, "PBEsol": 4.68, "RPBE": 4.14, "optB86b-vdW": 4.46}}, "lowest of these routes": {"r²SCAN": "by Ir vacancies", "PBEsol": "by Ir vacancies", "RPBE": "by Ir vacancies", "optB86b-vdW": "by Ir vacancies"}}}, "notes_on_the_results": {"doubts": ["The route by Ir vacancies has doubts, which its own record lists."]}, "run_times": ["r²SCAN relaxation of the perfect supercell, in our DFT code (144 atoms): 59 s on 16 vCPUs (AMD EPYC).", "r²SCAN single points at the full cutoff, on the fine mesh with a search for lower electronic states, and on the coarse mesh, in our DFT code, 6 runs (144 to 145 atoms): 539 to 1,127 s each on 32 vCPUs (AMD EPYC).", "single points in PBEsol, RPBE, optB86b-vdW, in our DFT code, 4 runs (144 to 145 atoms): 159 to 925 s each on 8 vCPUs (AMD EPYC).", "relaxations of a reference crystal or molecule in each functional, in our DFT code, 8 runs (1 to 6 atoms): 6 to 46 s each on 8 vCPUs (AMD EPYC).", "a search for single sites' forms with the learned potential PET-MAD-S 1.6, which only proposes structures, 2 runs (144 atoms): 130 to 180 s each on 4 vCPUs (AMD EPYC, Intel Xeon).", "r²SCAN relaxations of one site, in our DFT code, 2 runs (144 atoms): 71 to 197 s each on 8 vCPUs (AMD EPYC).", "a search for forms and paths with the learned potential PET-MAD-S 1.6, which only proposes structures (145 atoms): 2,575 s on 8 vCPUs (AMD EPYC).", "a stretch of the search for the lowest path, which is many r²SCAN relaxations and elastic bands, in our DFT code, 2 runs (145 atoms): 1,585 to 3,204 s each on 16 vCPUs (AMD EPYC, Intel Xeon).", "single points in HSE06, in our DFT code (145 atoms): 74 s on one H200."]}